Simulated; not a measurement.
{"series": "Knocking atoms off a rearranged form of bare β-Ga₂O₃(010), then modified (O replaced by 2 Cl: 4 in the cell, or 2.9 per nm²), along the normal", "what_changes": "the kicked atoms", "about": "These values are gathered from the members' own records, and the series may have further members that aren't given here. A pair of members is compared in the methods that have both. The methods disagree on it if two put it in opposite orders, each by more than any stated margin, and it's otherwise too close to tell if one is within that margin. Signs are counted likewise. A percentage is null where the mean size is within the margin. Agreement between methods doesn't show that they're right.", "quantities": [{"quantity": "the least kick that takes it off, in eV", "methods_and_checks": ["Molecular dynamics in r²SCAN in VASP, on few k-points, with each threshold found to within 3%. Where surfaces are compared, each has one site, chosen for its few bonds to the host, and beside a foreign atom if any is. It needn't be the easiest site. A group's atoms all get the same velocity, and the threshold for a recoil of just one of them could be quite different. A sample was searched again in other functionals. Three thresholds in r²SCAN were checked against electron-beam damage. A threshold's largest part is the energy to free an atom, which was checked by 24 elements' cohesive energies, without zero-point or spin–orbit terms. In r²SCAN those are a mean of 0.36 eV (6%) off, and the differences between elements 0.51 eV (25%), of which 94% have the right sign. The three thresholds meet the marks that were set beforehand, and those differences miss theirs, of 20%. Neither check has a surface of this sort, so it's unchecked."], "members": [{"member": "Cl from atom 122, with 1 bond to Ga", "r²SCAN": 4.91}, {"member": "GaCl from atom 107, with 3 bonds to Cl and O", "note": "GaCl₂ leaves.", "r²SCAN": 7.9}]}, {"quantity": "the frozen removal energy, in eV", "methods_and_checks": ["In VASP, on few k-points. The energy to take the kicked atoms far away with every atom frozen, theirs and the slab's, as single points on the r²SCAN structure. The slab and the free atoms are each neutral, and each the lowest that a few starting spins led to. The other methods start from r²SCAN's electronic states, and only rVV10 has long-range dispersion. Nothing relaxes, so it's more than a desorption energy. It can't be measured."], "members": [{"member": "Cl from atom 122, with 1 bond to Ga", "r²SCAN": 4.06, "r²SCAN+rVV10": 4.17, "PBEsol": 4.29, "RPBE": 3.72, "HSE06": 4.05}, {"member": "GaCl from atom 107, with 3 bonds to Cl and O", "r²SCAN": 7.2, "r²SCAN+rVV10": 7.51, "PBEsol": 6.95, "RPBE": 5.61, "HSE06": 7.39}], "agreement": {"margin": 0.1, "all methods": {"on_each_member's_sign": {"agree": 2, "disagree": 0}, "on_each_pair's_order": {"agree": 1, "disagree": 0}}, "r²SCAN+rVV10 against r²SCAN": {"on_each_member's_sign": {"agree": 2, "disagree": 0}, "on_each_pair's_order": {"agree": 1, "disagree": 0}, "mean_difference": 0.21, "mean_absolute_difference_as_percent_of_the_mean_size": 3.7, "mean_absolute_difference_in_changes_between_members_as_percent_of_their_mean_size": 6.4}, "PBEsol against r²SCAN": {"on_each_member's_sign": {"agree": 2, "disagree": 0}, "on_each_pair's_order": {"agree": 1, "disagree": 0}, "mean_difference": -0.01, "mean_absolute_difference_as_percent_of_the_mean_size": 4.3, "mean_absolute_difference_in_changes_between_members_as_percent_of_their_mean_size": 15.3}, "RPBE against r²SCAN": {"on_each_member's_sign": {"agree": 2, "disagree": 0}, "on_each_pair's_order": {"agree": 1, "disagree": 0}, "mean_difference": -0.965, "mean_absolute_difference_as_percent_of_the_mean_size": 17.1, "mean_absolute_difference_in_changes_between_members_as_percent_of_their_mean_size": 39.8}, "HSE06 against r²SCAN": {"on_each_member's_sign": {"agree": 2, "disagree": 0}, "on_each_pair's_order": {"agree": 1, "disagree": 0}, "mean_difference": 0.09, "mean_absolute_difference_as_percent_of_the_mean_size": 1.8, "mean_absolute_difference_in_changes_between_members_as_percent_of_their_mean_size": 6.4}}}]}